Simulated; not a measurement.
{"formula": "Ag6Si2O7", "space_group": "P2_1", "property": "electric field gradients and quadrupole couplings", "method": {"name": "r²SCAN", "program": "dft", "known_error": "In our tests on 74 crystals, 83 quadrupole couplings of various elements lay typically 10% from the measured ones, and within 25% four times in five, though small ones can be far off."}, "notes": ["The gradients are for atoms at rest. Vzz is the tensor's principal value of largest size. A coupling is the size of eQVzz/h, for the isotope's tabulated quadrupole moment Q (Stone, IAEA, INDC(NDS)-0833, 2021). A site's number counts its element's sites in the structure's order.", "The remaining notes are on the crystal's structure and ground state.", "r²SCAN puts Cu's and Ag's filled d levels too high, so such a compound's gap is typically 0.8 to 1.5 eV too narrow, and can close."], "caution": "Some of these results are doubtful; see the notes after them.", "structure": {"cell": {"a": 5.327, "b": 9.839, "c": 15.815, "beta": 90.44}, "sites": [["Ag", "2a", 0.1747, -0.0139, 0.0748], ["Ag", "2a", 0.2729, 0.0109, 0.8037], ["Ag", "2a", 0.2738, 0.0311, 0.2929], ["Ag", "2a", 0.293, 0.24, 0.9835], ["Ag", "2a", 0.2656, 0.2949, 0.6606], ["Ag", "2a", 0.2908, 0.2762, 0.452], ["Ag", "2a", 0.2826, 0.0053, 0.5748], ["Ag", "2a", 0.2933, 0.292, 0.1888], ["Ag", "2a", 0.268, 0.4951, 0.3251], ["Ag", "2a", 0.2737, 0.7963, 0.9165], ["Ag", "2a", 0.2937, 0.8311, 0.4264], ["Ag", "2a", 0.3061, 0.5, 0.8243], ["Si", "2a", 0.2326, 0.7445, 0.6938], ["Si", "2a", 0.2475, 0.5428, 0.0647], ["Si", "2a", 0.2338, 0.5614, 0.5354], ["Si", "2a", 0.2843, 0.7555, 0.1995], ["O", "2a", 0.082, 0.8481, 0.2489], ["O", "2a", 0.1207, 0.4096, 0.5514], ["O", "2a", 0.1441, 0.3871, 0.0773], ["O", "2a", 0.1361, 0.6351, 0.1443], ["O", "2a", 0.139, 0.9029, 0.6857], ["O", "2a", 0.1167, 0.6786, 0.7788], ["O", "2a", 0.1236, 0.6621, 0.6106], ["O", "2a", 0.1331, 0.602, 0.9768], ["O", "2a", 0.137, 0.6204, 0.4453], ["O", "2a", 0.4589, 0.0571, 0.456], ["O", "2a", 0.4466, 0.0445, 0.9329], ["O", "2a", 0.459, 0.2358, 0.3093], ["O", "2a", 0.4415, 0.8457, 0.1297], ["O", "2a", 0.4764, 0.677, 0.2637]], "relaxed_in": "r²SCAN", "starting_structure": "a measured one from the Crystallography Open Database"}, "values": {"sites": {"Ag1": {"Vzz_1e21_V_per_m2": -16.3, "asymmetry": 0.54}, "Ag2": {"Vzz_1e21_V_per_m2": 10.4, "asymmetry": 0.77}, "Ag3": {"Vzz_1e21_V_per_m2": -13.7, "asymmetry": 0.21}, "Ag4": {"Vzz_1e21_V_per_m2": 13.8, "asymmetry": 0.85}, "Ag5": {"Vzz_1e21_V_per_m2": 16.0, "asymmetry": 0.6}, "Ag6": {"Vzz_1e21_V_per_m2": -11.1, "asymmetry": 0.51}, "Ag7": {"Vzz_1e21_V_per_m2": -13.2, "asymmetry": 0.78}, "Ag8": {"Vzz_1e21_V_per_m2": -13.3, "asymmetry": 0.91}, "Ag9": {"Vzz_1e21_V_per_m2": 9.42, "asymmetry": 0.64}, "Ag10": {"Vzz_1e21_V_per_m2": -6.49, "asymmetry": 0.59}, "Ag11": {"Vzz_1e21_V_per_m2": 11.7, "asymmetry": 0.46}, "Ag12": {"Vzz_1e21_V_per_m2": -15.6, "asymmetry": 0.16}, "Si1": {"Vzz_1e21_V_per_m2": 1.92, "asymmetry": 0.73}, "Si2": {"Vzz_1e21_V_per_m2": 1.72, "asymmetry": 0.99}, "Si3": {"Vzz_1e21_V_per_m2": 2.38, "asymmetry": 0.6}, "Si4": {"Vzz_1e21_V_per_m2": 2.55, "asymmetry": 0.62}, "O1": {"Vzz_1e21_V_per_m2": -4.97, "asymmetry": 0.48, "Vzz_axis": "at 86° to its shortest bond (to Si)", "isotope": "17O", "quadrupole_coupling_size_MHz": 3.08, "highest_NQR_line_MHz": 0.886}, "O2": {"Vzz_1e21_V_per_m2": 3.14, "asymmetry": 0.46, "Vzz_axis": "at 20° to its shortest bond (to Si)", "isotope": "17O", "quadrupole_coupling_size_MHz": 1.94, "highest_NQR_line_MHz": 0.562}, "O3": {"Vzz_1e21_V_per_m2": 3.53, "asymmetry": 0.37, "Vzz_axis": "at 24° to its shortest bond (to Si)", "isotope": "17O", "quadrupole_coupling_size_MHz": 2.19, "highest_NQR_line_MHz": 0.639}, "O4": {"Vzz_1e21_V_per_m2": 7.59, "asymmetry": 0.61, "Vzz_axis": "at 26° to its shortest bond (to Si)", "isotope": "17O", "quadrupole_coupling_size_MHz": 4.7, "highest_NQR_line_MHz": 1.33}, "O5": {"Vzz_1e21_V_per_m2": 3.03, "asymmetry": 0.7, "Vzz_axis": "towards a neighbouring Si", "isotope": "17O", "quadrupole_coupling_size_MHz": 1.88, "highest_NQR_line_MHz": 0.522}, "O6": {"Vzz_1e21_V_per_m2": -3.89, "asymmetry": 0.97, "isotope": "17O", "quadrupole_coupling_size_MHz": 2.41, "highest_NQR_line_MHz": 0.64}, "O7": {"Vzz_1e21_V_per_m2": 8.0, "asymmetry": 0.41, "Vzz_axis": "at 22° to its shortest bond (to Si)", "isotope": "17O", "quadrupole_coupling_size_MHz": 4.95, "highest_NQR_line_MHz": 1.44}, "O8": {"Vzz_1e21_V_per_m2": -5.65, "asymmetry": 0.46, "Vzz_axis": "at 89° to its shortest bond (to Si)", "isotope": "17O", "quadrupole_coupling_size_MHz": 3.5, "highest_NQR_line_MHz": 1.01}, "O9": {"Vzz_1e21_V_per_m2": -3.24, "asymmetry": 0.69, "Vzz_axis": "at 84° to its shortest bond (to Si)", "isotope": "17O", "quadrupole_coupling_size_MHz": 2.0, "highest_NQR_line_MHz": 0.558}, "O10": {"Vzz_1e21_V_per_m2": 3.4, "asymmetry": 0.18, "Vzz_axis": "at 30° to its shortest bond (to Si)", "isotope": "17O", "quadrupole_coupling_size_MHz": 2.1, "highest_NQR_line_MHz": 0.627}, "O11": {"Vzz_1e21_V_per_m2": -4.67, "asymmetry": 0.4, "Vzz_axis": "at 84° to its shortest bond (to Si)", "isotope": "17O", "quadrupole_coupling_size_MHz": 2.89, "highest_NQR_line_MHz": 0.841}, "O12": {"Vzz_1e21_V_per_m2": 3.21, "asymmetry": 0.39, "Vzz_axis": "at 24° to its shortest bond (to Si)", "isotope": "17O", "quadrupole_coupling_size_MHz": 1.99, "highest_NQR_line_MHz": 0.58}, "O13": {"Vzz_1e21_V_per_m2": 3.73, "asymmetry": 0.66, "Vzz_axis": "at 21° to its shortest bond (to Si)", "isotope": "17O", "quadrupole_coupling_size_MHz": 2.31, "highest_NQR_line_MHz": 0.645}, "O14": {"Vzz_1e21_V_per_m2": -4.93, "asymmetry": 0.51, "Vzz_axis": "at 87° to its shortest bond (to Si)", "isotope": "17O", "quadrupole_coupling_size_MHz": 3.05, "highest_NQR_line_MHz": 0.876}}}, "ground_state": {"method": "r²SCAN", "program": "dft", "energy_above_hull_meV_per_atom": 20, "magnetic_order": "none"}, "notes_on_the_results": {"notes": ["By Löwdin's projections, O4's p orbital along the axis of Vzz holds 1.59 electrons, and the two across it 1.80 each on average; O7's p orbital along the axis of Vzz holds 1.59 electrons, and the two across it 1.81 each on average; O8's p orbital along the axis of Vzz holds 1.82 electrons, and the two across it 1.68 each on average. These counts move charge from anions to cations, so they compare only between sites with like neighbours, and to about 0.03 electron. In our tests such counts followed large changes of a gradient, but not always those of about 10%.", "Where the asymmetry is near 1, Vzz's sign and axis say little.", "The remaining notes are on the crystal's structure and ground state.", "The crystal's relaxation moved far from the starting structure."]}, "run_times": {"this_property": ["r²SCAN single point with electric field gradients (60 atoms, 48 k-points): 55 s on 16 vCPUs (AMD EPYC).", "r²SCAN single point (60 atoms, 48 k-points): 2.2 min on 16 vCPUs (Intel Xeon).", "Together these used 51 vCPU-minutes."]}}